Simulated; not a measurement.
{"formula": "Zn3TeSe2", "space_group": "Cc", "property": "point defect", "of": {"defect": "Yb on Zn's site", "site": ["Zn", "4a", 0.0215, 0.2409, 0.5016]}, "method": {"name": "r²SCAN+rVV10 supercell at one k-point, searched from several starting structures in PBEsol, corrected for its size, and set against HSE06's band edges", "program": "VASP 6.6.1, with our DFT code for the band edges and the permittivity, and pydefect 0.10.1 for the correction", "known_error": "Levels of a 4f shell weren't checked against measurement, but in r²SCAN Eu's lay 1.1 and 2.9 eV nearer the valence band, in two crystals, than an empirical model of spectra puts them; formation energies were 0.5 eV off for Schottky and Frenkel pairs, nearly all in halides, and a like calculation of neutral oxygen vacancies was 0.8 eV off."}, "notes": ["An electron that might trap itself beside it wasn't sought. Only the nearest neighbours are listed, so longer bonds may be left out.", "The remaining notes are on the crystal's structure and ground state.", "The gap in r²SCAN+rVV10 is typically 20 to 30% too narrow, by our tests.", "With spin–orbit coupling a gap in r²SCAN+rVV10 is usually too narrow, so it needn't be nearer the real one than the gap without."], "caution": "Some of these results are doubtful; see the notes after them.", "values": {"stable_charges": null, "transition_levels": null, "formation_energy_with_fermi_level_at_valence_band_top_eV": null, "formation_energy_with_fermi_level_in_mid_gap_eV": null}, "structure": {"cell": {"a": 7.088, "b": 12.278, "c": 7.086, "beta": 109.43}, "sites": [["Zn", "4a", 0, 0.0824, 0], ["Zn", "4a", 0.0215, 0.2409, 0.5016], ["Zn", "4a", 0.0264, 0.4066, 0.0202], ["Te", "4a", 0.3911, 0.0853, 0.1315], ["Se", "4a", 0.39, 0.2541, 0.6326], ["Se", "4a", 0.3912, 0.4172, 0.1319]], "relaxed_in": "r²SCAN+rVV10", "starting_structure": "a calculated one from the Alexandria database"}, "ground_state": {"method": "r²SCAN+rVV10", "program": "our DFT code", "energy_above_hull_meV_per_atom": 14, "magnetic_order": "none"}, "notes_on_the_results": {"notes": ["Charges from +2 to −2 were calculated, in a supercell of 48 atoms whose images lie 10.8 Å apart. There, at one mean-value k-point, away from Γ, VASP relaxed 19 defect structures with PBEsol, and then, with r²SCAN+rVV10, the best at each charge that the defect held. A relaxation stops, often at its first step in the second functional, once it is predicted to gain under 4 meV more in the first or 8 meV in the second, and that gain is counted. One that runs out of steps may have up to 50 meV left. The size correction (after Kumagai and Oba) uses a static permittivity of 9.8. Of three sites it is on the one that is lowest at a charge of 0, by 0.20 and 0.45 eV in PBEsol. Its other charges were started only there, and on another site its levels may differ.", "The band edges are HSE06's, by our DFT code, 2.3 eV apart. Aligned by the mean electrostatic potential, HSE06's valence-band top lies 0.29 eV below r²SCAN+rVV10's, and its conduction-band bottom 0.25 eV above r²SCAN+rVV10's, whose gap is 1.73 eV with the supercell's settings. These values leave out spin–orbit coupling, which narrows the ground state's gap by 0.16 eV. Unless it is said below, a deep level stays put while those edges move, so its depth changes by that edge's shift.", "The defect's levels aren't settled, since at a charge of +2 a run didn't finish or didn't settle.", "The study goes on without counting those runs of the defect, so none of the numbers below is settled. That leaves no calculated state at a charge of +2, though one there may be stable. It may lie far lower, so any formation energy below may be far too high, and any charge beyond those that were calculated is a guess. As the Fermi level rises through the gap, the defect's charge goes from +1 to 0. (+1/0) lies 2.20 eV above the valence-band top and 0.07 eV below the conduction-band bottom: its hole traps itself on a single Yb (one with 3 Se and 1 Te neighbours). That comes from the closed shell's own orbital, counted from the band edge, which avoids the self-interaction that spreads such a carrier. This level moves with that edge, so HSE06's shift is no part of its depth.", "At a charge of 0, it has 3 Se at 2.69 to 2.72 Å and 1 Te at 3.02 Å, where Zn had 3 Se at 2.46 Å and 1 Te at 2.61 Å, and lies 0.6 Å off the site. At a charge of +1 the defect has the trapped hole. 100% of its orbital is on one Yb. The Yb's 3 bonds to Se, of 2.69 to 2.72 Å, lengthen by between 0.01 and 0.09 Å, and its bond to Te, of 3.02 Å, shortens by 0.02 Å.", "Formation energy, not settled: 0.38 eV with the Fermi level in mid-gap (−0.76 eV at the valence-band top and 1.45 eV at the conduction-band bottom), under the conditions of growth that favour the defect most, with chemical potentials, counted from the elements at 0 K, of −2.93 eV for Yb and 0.00 eV for Zn, in equilibrium with solid ZnSe from the Materials Project and solid YbSe from the Materials Project. Where the energy is below zero, the defect would form until it had moved the Fermi level. These energies put the crystal 14 meV per atom above its competing phases of other formulas, which is within the functional's error, so it is taken as level with them, which narrows the chemical potentials' range or fixes them.", "At a charge of +2 at least one starting structure didn't settle, or rearranged the whole cell, and is left out. Where Yb has a partly filled d or f shell, its levels are less sure, since r²SCAN misplaces such a shell. Spin–orbit coupling is left out, though it is strong in the f shell of Yb."]}, "run_times": {"this_property": ["Our DFT code, r²SCAN single point (12 atoms, 36 k-points): 19 s on 4 vCPUs (Intel Xeon Platinum 8259CL).", "Our DFT code, r²SCAN single point (12 atoms, 135 k-points): 13 s on 16 vCPUs (Intel Xeon).", "Our DFT code, r²SCAN single point with band energies (12 atoms, 36 k-points, bands at 64 k-points): 9 s on 16 vCPUs (AMD EPYC).", "Our DFT code, r²SCAN single point with band energies, 2 runs (12 atoms): 10 s (36 k-points, bands at 5 k-points) and 36 s (4×4×4 k-mesh, bands at 4 k-points) on 4 vCPUs.", "Our DFT code, HSE06 single point (12 atoms, 36 k-points): 76 s on 16 vCPUs (AMD EPYC).", "Our DFT code, r²SCAN DFPT Γ-point phonons, permittivity and Born charges with their ground state (12 atoms, 60 k-points, 6×6×6 k-mesh for the density and further k-points of its own for the field's response): 10 s on one H100 GPU.", "pydefect, finite-size charge corrections, 18 runs: 2 to 4 s each on 4 vCPUs, summing to 49 s.", "Its runs, timed or not, include those on the perfect crystal, and any on an element, but not those behind its hull of competing phases."]}}